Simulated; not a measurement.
{"material": "amorphous Ta₈₇Ti₇Ga₆ oxide", "family": "optical oxide films and glasses", "design": {"base": "Ta", "second": "Ti", "second_percent": 7, "third": "Ga", "third_percent": 6, "fourth": null, "fourth_percent": 0}, "nominal_atomic_percent": {"Ga": 1.76, "O": 70.63, "Ta": 25.55, "Ti": 2.06}, "method": "One cell of this glass, which learned potentials quenched from the melt and DFT then relaxed. One cell's values scatter about the glass's. Springs kept the hot anions from pairing. So fast a quench leaves more disorder than a real glass has, and the composition may really crystallise or unmix. VASP then calculated the cells in r²SCAN+rVV10 at one k-point, without spin. A cell counts as relaxed if no force is over 0.15 eV/Å. A learned potential proposes how the ions follow a strain or a field, and directions in which it slides are pinned. That can leave one cell's modulus a fifth too high. The moduli are Voigt's averages, an upper bound. Neighbours are counted within 1.32 times the cation's usual distance to its three nearest anions, and their means are over the cations. The mean bond length averages each kind of bond's median. The formation energy is from the elements' crystals and molecules, whose runs had their own cutoff and k-meshes, with no correction. The electrons' responses are plain r²SCAN's. The spectrum is of independent electrons on a finer mesh, with the empty bands raised by HSE06's shift. Tauc's line is fitted where α is 30,000 to 200,000 per cm, and no gap is given where it ends well below the cells' lowest transitions. The index is at 633 nm, from ε∞ in a finite field, with that spectrum's dispersion.", "check_against_measurements": {"summary": "Against measurements on dense films and bulk glasses of oxides and oxynitrides, this method's mean error, and its root-mean-square error in a change, were: density 1% low and 5% (45 cases); Young's modulus 18% low and 21% (29 cases); index 1% high and 3% (34 cases); dielectric constant κ 3% low and 37% (76 cases); Tauc gap 13% low and 23% (31 cases, and 1 with no value). Over amorphous materials of all sorts, they were 1% high and 2% for 50 bond lengths, and 1% high and 13% for 53 coordination numbers. No formation energy or thermal conductivity was compared.", "properties": {"density": {"bar": "met", "least_change_taken_as_resolved": "12%"}, "Young's modulus": {"bar": "missed, with an error in a change of 21% (23% among films), against a bar of 11% and 64% for predicting no change", "least_change_taken_as_resolved": "26%"}, "refractive index": {"bar": "missed, with an error in a change of 4.1% among films, against a bar of 3.5% and 19% for predicting no change", "least_change_taken_as_resolved": "7%"}, "dielectric constant κ": {"bar": "missed, with an error in a change of 37% (45% among films), against a bar of 15% and 90% for predicting no change", "least_change_taken_as_resolved": "57%"}, "Tauc gap": {"bar": "missed, with an error in a change of 23%, against a bar of 9% and 39% for predicting no change", "least_change_taken_as_resolved": "26%"}, "mean bond length": {"bar": "missed, with an error in a change of 2.7% among films, against a bar of 2% and 22% for predicting no change", "least_change_taken_as_resolved": "4%"}, "mean coordination number": {"bar": "missed, with an error in a change of 13% (15% among films), against a bar of 10% and 69% for predicting no change", "least_change_taken_as_resolved": "17%"}}}, "atoms_in_the_cell": {"Ga": 2, "O": 72, "Ta": 26, "Ti": 2}, "density_g_per_cm3": 6.819, "mean_coordination": 5.267, "mean_bond_length_angstrom": 1.934, "formation_energy_ev_per_atom": -2.984, "static_dielectric_constant": 17.455, "refractive_index": 2.051, "tauc_gap_ev": 4.749, "electronic_dielectric_constant": 4.039, "hse06_gap_between_levels_at_gamma_ev": 4.758, "failures": ["It gave no elastic constants. They came out unstable, which this method's noise can cause."], "structure_from_the_learned_potential": {"cubic_cell_side_angstrom": 11.634, "positions_angstrom": {"Ga": [[5.357, 1.085, 5.074], [8.207, 6.567, 0.849]], "O": [[5.81, 8.68, 6.459], [3.345, 8.652, 10.186], [0.946, 8.96, 9.183], [5.369, 4.08, 10.71], [1.528, 10.838, 6.341], [5.706, 10.674, 0.851], [8.059, 8.904, 4.758], [9.638, 2.13, 10.031], [0.121, 4.624, 6.53], [3.475, 2.235, 9.223], [4.136, 3.749, 4.555], [2.319, 1.909, 3.569], [1.19, 6.83, 5.164], [1.548, 8.111, 2.436], [7.843, 3.876, 11.559], [8.784, 1.883, 4.056], [10.966, 8.089, 0.174], [5.152, 0.824, 3.238], [9.415, 9.104, 9.96], [0.703, 2.155, 9.929], [4.334, 3.626, 1.667], [0.774, 6.494, 8.31], [9.291, 4.588, 3.183], [11.522, 4.485, 10.968], [1.234, 0.002, 8.929], [4.78, 8.005, 0.559], [4.466, 6.077, 5.955], [0.174, 10.416, 1.013], [11.255, 0.819, 4.897], [7.898, 6.891, 8.388], [8.868, 11.197, 5.868], [8.813, 9.965, 0.996], [9.341, 4.574, 9.054], [1.224, 3.492, 1.701], [11.438, 8.568, 6.727], [3.497, 5.939, 9.164], [11.567, 5.826, 1.968], [10.615, 11.062, 8.01], [4.137, 6.673, 2.965], [7.751, 11.267, 2.985], [9.777, 6.416, 6.562], [9.129, 3.881, 5.993], [7.548, 7.573, 11.149], [6.047, 9.308, 9.933], [1.35, 2.191, 6.152], [6.913, 3.4, 2.683], [2.599, 4.083, 10.828], [4.46, 3.884, 7.597], [1.77, 10.996, 3.558], [6.841, 5.067, 4.858], [6.197, 11.311, 5.825], [6.322, 2.621, 5.43], [6.581, 5.759, 1.401], [9.598, 5.76, 11.612], [8.967, 7.505, 2.246], [2.096, 5.13, 3.434], [2.243, 1.462, 0.122], [10.012, 10.198, 3.412], [6.404, 1.786, 0.733], [10.597, 2.038, 7.541], [3.652, 0.783, 5.629], [2.965, 8.131, 7.575], [3.93, 11.256, 10.264], [1.526, 6.709, 11.017], [3.103, 10.136, 0.971], [11.377, 3.271, 4.081], [7.802, 9.695, 7.96], [6.538, 8.597, 2.594], [10.244, 3.055, 1.046], [6.834, 4.645, 7.368], [3.307, 8.408, 4.692], [10.528, 11.498, 10.62]], "Ta": [[2.385, 6.99, 3.676], [3.035, 3.52, 3.056], [8.021, 3.687, 4.284], [11.502, 6.326, 0.175], [9.559, 3.779, 10.876], [2.572, 0.863, 10.031], [8.571, 5.239, 7.517], [9.609, 0.182, 4.333], [0.482, 10.033, 7.71], [4.186, 7.866, 6.237], [7.352, 9.945, 6.197], [6.345, 0.345, 1.945], [8.397, 9.149, 2.876], [1.907, 0.651, 5.106], [11.266, 2.942, 6.015], [10.242, 9.875, 11.509], [4.011, 4.134, 9.48], [1.652, 9.988, 2.017], [0.009, 6.643, 6.643], [6.183, 3.702, 0.975], [11.003, 4.029, 2.445], [7.732, 8.406, 9.485], [5.401, 4.294, 6.001], [2.223, 7.422, 9.356], [4.641, 9.641, 11.131], [10.986, 1.023, 9.143]], "Ti": [[1.301, 3.14, 11.49], [5.518, 7.255, 1.947]]}}, "structure_relaxed_by_dft": {"cubic_cell_side_angstrom": 11.405, "positions_angstrom": {"Ga": [[5.243, 1.087, 4.996], [7.802, 6.152, 0.628]], "O": [[5.283, 9.007, 6.282], [3.769, 8.408, 9.281], [1.224, 8.918, 8.889], [5.419, 3.737, 10.48], [1.551, 10.381, 6.03], [5.146, 10.502, 0.858], [7.532, 8.491, 4.701], [9.453, 2.25, 10.117], [0.593, 4.701, 6.33], [3.138, 2.18, 9.147], [4.201, 4.146, 4.534], [2.476, 2.103, 3.695], [0.724, 7.119, 4.806], [1.618, 8.257, 2.166], [7.887, 4.272, 0.204], [8.652, 1.67, 3.909], [11.181, 8.359, 0.316], [5.097, 0.921, 3.154], [9.335, 8.54, 9.877], [0.628, 1.741, 10.493], [4.364, 3.445, 1.729], [0.58, 6.415, 8.367], [9.379, 4.639, 3.513], [0.113, 4.556, 10.8], [1.157, 0.087, 8.861], [4.233, 7.981, 0.457], [4.975, 6.138, 6.164], [11.005, 10.714, 1.26], [11.216, 0.214, 4.263], [7.656, 6.738, 7.87], [8.88, 10.653, 5.587], [8.172, 9.487, 0.896], [9.199, 4.611, 8.927], [1.417, 3.572, 1.774], [10.948, 8.508, 6.85], [3.514, 5.722, 8.83], [0.225, 6.03, 2.026], [10.415, 11.162, 7.768], [3.354, 5.894, 2.408], [7.468, 10.798, 2.956], [9.698, 6.109, 6.368], [9.232, 3.472, 6.08], [7.1, 6.925, 10.564], [6.29, 9.288, 9.96], [1.146, 1.746, 6.021], [6.961, 3.619, 2.715], [2.74, 4.18, 10.706], [4.214, 3.596, 7.33], [2.012, 10.926, 2.984], [7.267, 4.924, 5.386], [6.378, 0.006, 5.862], [6.252, 2.64, 5.237], [5.967, 5.654, 1.243], [9.632, 6.075, 11.259], [8.407, 7.0, 2.14], [1.507, 4.868, 3.794], [2.73, 1.644, 0.331], [9.587, 9.474, 3.211], [6.594, 1.735, 0.816], [10.899, 2.466, 7.936], [3.602, 0.502, 5.454], [2.482, 7.507, 6.953], [4.134, 11.124, 9.735], [1.741, 6.793, 10.798], [2.329, 10.346, 0.015], [11.166, 2.897, 4.163], [7.664, 9.472, 7.806], [5.953, 8.186, 2.55], [10.246, 3.397, 1.257], [6.653, 4.182, 7.69], [3.355, 7.688, 4.219], [9.787, 11.162, 10.326]], "Ta": [[1.827, 6.778, 3.339], [3.046, 3.749, 3.118], [8.024, 3.464, 4.247], [0.056, 6.459, 0.187], [9.616, 3.966, 10.761], [2.559, 0.676, 10.125], [8.308, 5.011, 7.315], [9.452, 11.252, 3.975], [0.492, 9.997, 7.523], [4.038, 7.692, 5.951], [7.146, 9.774, 6.08], [6.165, 0.233, 1.871], [7.867, 8.629, 2.818], [1.87, 0.508, 4.773], [11.192, 3.081, 6.145], [9.773, 9.69, 0.014], [3.992, 3.929, 9.27], [1.317, 10.016, 1.546], [0.015, 6.666, 6.573], [6.064, 3.609, 0.945], [11.064, 4.117, 2.776], [7.66, 8.079, 9.222], [5.447, 4.234, 6.083], [2.266, 7.228, 9.01], [4.594, 9.475, 10.616], [10.747, 1.058, 9.188]], "Ti": [[1.549, 3.105, 0.036], [4.825, 6.997, 1.787]]}}, "run_times": ["melt and quench on the learned potential PET-MAD-S 1.6 (with VASP's single points, to correct its pressure), 6 runs (96 to 102 atoms): 6,695 to 10,272 s each on 4 vCPUs (AMD EPYC).", "r²SCAN+rVV10 relaxation in VASP, 6 runs (96 to 102 atoms): 928 to 8,826 s each on 16 vCPUs (AMD EPYC).", "r²SCAN response to a field in VASP, 4 runs (102 atoms): 2,406 to 5,159 s each on 16 vCPUs (AMD EPYC).", "r²SCAN+rVV10 force constants in VASP, 4 runs (102 atoms): 1,341 to 2,091 s each on 16 vCPUs (AMD EPYC, Intel Xeon).", "r²SCAN+rVV10 elastic constants in VASP, 5 runs (96 to 102 atoms): 1,545 to 3,470 s each on 16 vCPUs (AMD EPYC, Intel Xeon).", "HSE06 levels in VASP, 4 runs (102 atoms): 225 to 790 s each on 16 vCPUs (AMD EPYC, Intel Xeon).", "r²SCAN optical spectrum in VASP, 4 runs (102 atoms): 664 to 1,848 s each on 16 vCPUs (AMD EPYC).", "r²SCAN+rVV10 elastic constants in VASP, with no result: 2,531 s on 16 vCPUs (AMD EPYC).", "r²SCAN response to a field in VASP (again, by damped steps, as the Born charges had missed their sum rule) (102 atoms): 4,313 s on 16 vCPUs (AMD EPYC)."]}